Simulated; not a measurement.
{"material": "amorphous SiO₂/largely crystalline HfO₂ with an oxide layer of 50% Cs and 50% Sc", "family": "dipole layers between amorphous silica and largely crystalline hafnia", "design": {"dopant": "Cs", "codopant": "Sc", "share": 50}, "added_cations_1e14_per_cm2": {"Cs": 3.63, "Sc": 3.63}, "method": "Learned potentials made this structure. NEP89 quenched the two films, and PET-MAD relaxed them, and then, with every mass set to 25 u, melted the middle of the stack at 5000 K, held it at 3200 K for 4.5 ps, cooled it to 1400 K in 9 ps and then to 100 K, and relaxed it. r²SCAN at 500 eV (PAW, Γ point, dipole correction) then relaxed it for up to 12 steps, towards 0.12 eV/Å. Atoms tagged 0 stayed where the potentials put them, and those tagged 2 moved as one body. The undoped stacks' and crystalline oxides' values were calculated beforehand in the DFT code, with the same PAW files. A threshold shift is the vacuum step of a blank, which is the same stack with a layer of HfO₂, less this stack's.", "check_against_measurements": "This method missed its check: for six elements, differences between mean shifts were 0.32 V off, where 0.25 was allowed and predicting no change gives 0.44. That supports a large change's direction, and not its size. The other quantities are unchecked. No measured shift was compared for Cs. Measured with Sc alone, in other stacks: −0.05 V for a whole film of its oxide, with fixed charge taken out (Adachi et al., ECS Transactions 11(4), 157, 2007).", "limits": "There is no silicon channel, gate metal or fixed charge, and the layer was put at the interface by hand. The potentials have no explicit long-range electrostatics. PET-MAD's energies favour large dipoles more than r²SCAN's do, so it probably exaggerates differences between layers. The slab's free faces can set its gap. The melt's height is fixed by an assumed volume for each oxide, which the added thickness mostly repeats.", "note": "This is one small glass. Its step scatters from glass to glass by 0.6 to 1.2 V, depending on the layer, so only the mean of many is a prediction. A state's shares are as the DFT code divides it among the atoms, and another division would give other shares.", "zero_of_the_shifts": "The blank only adds HfO₂ to HfO₂, which should shift nothing, yet its vacuum step lies 0.26 ± 0.05 V from that of the stack with no layer, for an unknown cause. So the zero of these shifts is unsure by about that much, and those from the blank were mostly more negative than the measured ones.", "threshold_shift_of_all_cells_V": {"mean": -1.004, "standard_error": 0.094, "cells": 127, "mean_from_the_stack_with_no_layer": -0.738}, "r2SCAN": {"vacuum_step_hafnia_less_silica_eV": -0.253, "slab_gap_eV": 3.184, "highest_filled_state_shares": {"Si": 0.05, "O": 0.94, "Hf": 0.0, "Cs": 0.0, "Sc": 0.0}, "lowest_empty_state_shares": {"Si": 0.37, "O": 0.59, "Hf": 0.0, "Cs": 0.02, "Sc": 0.01}, "threshold_shift_V": -1.6, "largest_force_left_eV_per_angstrom": 0.071, "dopants": {"Cs": {"effective_coordination_number": 6.93, "oxygen_bond_angstrom": 3.127, "share_of_its_oxygens_on_Si": 0.69, "share_of_its_oxygens_on_Hf": 0.34}, "Sc": {"effective_coordination_number": 4.72, "oxygen_bond_angstrom": 2.057, "share_of_its_oxygens_on_Si": 0.35, "share_of_its_oxygens_on_Hf": 0.71}}, "Si_O_Si_bridges": 43, "oxygens_on_one_Si": 9, "O_O_bonds": 0}, "structure_from_the_learned_potentials": {"cell_angstrom": [10.5, 10.5, 29.0], "elements": "Si Si Si O O O O O Si O O O O O O O O O Si O Si O O O Si O O O O O Si O Si O O Si Si O Si Si Si O O O Si O O O Si O O Si O Si Si O O O O O O O O Si O O O Si Si O Si Si Hf O O Hf Hf O Hf O O O O O O Hf O Hf O Hf Hf O O Hf Hf O O O O Hf O O Hf O O O O Hf Hf Hf O Hf O O O O O Hf O O O O O Hf O Hf Hf O Hf O O O Hf O Hf O O O O O Hf O O O Cs O O O Sc O Cs Cs O O Sc Sc Sc O Cs O", "tags": "1010001100100101101101001010101101011000111101100110110100011001010110001221222122211212222212121222111211211122111121211121212211112222212111211111111111111111", "positions_angstrom": [[4.882, 8.059, 11.076], [5.356, 6.507, 5.641], [5.458, 1.743, 8.964], [4.18, 5.397, 5.48], [1.628, 4.806, 5.409], [1.114, 8.47, 7.575], [4.516, 2.581, 10.004], [2.612, 2.726, 12.178], [8.049, 5.33, 5.853], [6.78, 2.412, 8.306], [5.709, 4.066, 11.889], [6.089, 2.103, 5.789], [2.906, 4.525, 7.704], [10.069, 1.133, 10.36], [0.042, 10.028, 5.776], [8.185, 3.436, 11.519], [5.3, 6.734, 11.867], [6.75, 5.894, 5.048], [2.953, 5.601, 8.971], [5.572, 9.334, 11.867], [1.043, 8.726, 5.983], [5.47, 8.053, 9.565], [2.514, 9.02, 5.424], [9.442, 9.755, 8.109], [0.595, 1.517, 9.302], [4.476, 9.098, 7.327], [3.264, 8.147, 10.984], [7.927, 3.803, 6.361], [6.504, 3.354, 16.636], [8.487, 1.21, 6.558], [8.863, 4.939, 11.105], [2.1, 1.881, 9.672], [0.017, 8.71, 8.733], [10.324, 4.799, 11.944], [3.513, 2.834, 5.767], [6.184, 2.566, 15.187], [6.863, 3.063, 12.366], [0.571, 7.324, 5.323], [4.574, 1.642, 6.14], [4.758, 7.742, 8.161], [3.22, 2.033, 10.882], [7.182, 3.142, 13.977], [5.945, 0.442, 9.809], [3.857, 0.63, 11.465], [0.358, 5.767, 5.762], [9.156, 4.915, 9.443], [0.893, 8.758, 10.128], [5.62, 6.753, 7.224], [9.351, 6.058, 8.287], [1.653, 6.133, 9.825], [8.059, 6.189, 11.536], [4.083, 9.208, 5.746], [4.016, 5.187, 10.144], [0.51, 5.804, 13.033], [9.804, 0.37, 6.98], [9.554, 7.46, 9.035], [4.896, 7.964, 5.022], [0.142, 5.61, 7.382], [4.504, 1.344, 7.745], [6.369, 1.472, 12.166], [1.274, 4.934, 14.212], [0.369, 1.413, 7.685], [4.37, 0.25, 5.323], [4.64, 5.247, 11.68], [9.456, 5.36, 5.026], [1.331, 6.987, 12.221], [3.315, 7.041, 8.328], [1.783, 7.488, 10.769], [5.469, 0.386, 11.358], [8.207, 6.273, 7.173], [3.06, 4.377, 6.081], [7.349, 2.369, 6.77], [2.668, 2.391, 18.037], [9.812, 5.318, 23.922], [6.315, 8.125, 23.977], [8.05, 10.411, 19.842], [1.066, 9.276, 23.546], [9.814, 0.068, 23.923], [8.063, 4.025, 23.551], [4.836, 6.362, 18.285], [1.064, 7.806, 22.156], [1.062, 5.282, 21.964], [2.813, 5.318, 23.917], [4.128, 3.591, 18.764], [6.307, 9.239, 20.07], [2.814, 1.442, 22.447], [7.677, 1.112, 18.232], [8.066, 9.275, 23.551], [6.311, 2.875, 23.978], [6.313, 1.439, 22.453], [1.063, 4.026, 23.546], [8.061, 2.554, 22.164], [9.983, 6.643, 16.865], [2.815, 6.692, 22.448], [8.004, 5.118, 19.929], [4.572, 0.031, 21.965], [2.824, 1.214, 20.242], [2.815, 8.128, 23.973], [4.569, 5.282, 21.966], [4.564, 4.026, 23.548], [2.85, 9.173, 20.027], [2.988, 6.399, 20.227], [1.106, 10.235, 19.811], [8.064, 7.805, 22.162], [7.505, 5.989, 15.469], [9.72, 9.238, 20.007], [8.063, 5.279, 21.967], [2.913, 7.528, 18.577], [6.281, 7.77, 18.72], [9.705, 7.658, 18.656], [4.566, 7.806, 22.159], [9.812, 1.44, 22.45], [4.576, 8.838, 18.164], [8.486, 3.636, 18.689], [8.293, 9.075, 15.104], [6.334, 6.492, 20.358], [8.063, 0.03, 21.968], [9.941, 2.244, 18.031], [6.313, 5.316, 23.925], [8.014, 8.89, 18.079], [7.775, 6.27, 18.278], [2.283, 6.24, 17.214], [1.062, 0.031, 21.964], [6.112, 2.453, 18.619], [9.817, 8.127, 23.974], [4.467, 10.371, 19.792], [4.567, 9.276, 23.548], [1.062, 2.555, 22.156], [8.921, 7.263, 15.292], [1.058, 3.536, 18.351], [6.234, 1.258, 20.31], [9.631, 6.404, 20.201], [6.315, 6.689, 22.451], [4.564, 2.556, 22.158], [9.813, 6.691, 22.449], [6.314, 0.066, 23.926], [2.815, 0.068, 23.916], [6.296, 3.96, 19.979], [2.812, 2.878, 23.972], [1.234, 0.907, 18.16], [4.599, 5.165, 19.865], [9.801, 3.756, 16.428], [9.814, 2.877, 23.975], [9.772, 1.271, 20.062], [10.123, 2.106, 13.624], [1.044, 8.46, 18.472], [9.94, 6.757, 13.763], [3.612, 5.146, 12.896], [8.138, 4.694, 16.813], [4.563, 1.16, 18.147], [4.741, 6.32, 15.302], [8.636, 8.874, 11.786], [4.688, 2.824, 14.645], [6.523, 1.017, 15.47], [8.008, 0.029, 16.415], [1.108, 4.766, 16.565], [2.964, 3.632, 13.949], [9.621, 1.048, 16.488], [3.913, 10.42, 14.896], [2.434, 3.153, 16.142]]}, "structure_after_r2SCAN": {"cell_angstrom": [10.5, 10.5, 29.0], "elements": "Si Si Si O O O O O Si O O O O O O O O O Si O Si O O O Si O O O O O Si O Si O O Si Si O Si Si Si O O O Si O O O Si O O Si O Si Si O O O O O O O O Si O O O Si Si O Si Si Hf O O Hf Hf O Hf O O O O O O Hf O Hf O Hf Hf O O Hf Hf O O O O Hf O O Hf O O O O Hf Hf Hf O Hf O O O O O Hf O O O O O Hf O Hf Hf O Hf O O O Hf O Hf O O O O O Hf O O O Cs O O O Sc O Cs Cs O O Sc Sc Sc O Cs O", "tags": "1010001100100101101101001010101101011000111101100110110100011001010110001221222122211212222212121222111211211122111121211121212211112222212111211111111111111111", "positions_angstrom": [[4.843, 8.101, 11.055], [5.356, 6.507, 5.641], [5.44, 1.764, 8.966], [4.18, 5.397, 5.48], [1.628, 4.806, 5.409], [1.114, 8.47, 7.575], [4.477, 2.617, 9.967], [2.413, 2.861, 12.006], [8.049, 5.33, 5.853], [6.78, 2.412, 8.306], [5.527, 4.115, 11.85], [6.089, 2.103, 5.789], [2.906, 4.525, 7.704], [10.005, 1.234, 10.336], [0.042, 10.028, 5.776], [8.021, 3.553, 11.474], [5.204, 6.783, 11.871], [6.75, 5.894, 5.048], [2.904, 5.619, 8.955], [5.478, 9.383, 11.862], [1.043, 8.726, 5.983], [5.469, 8.064, 9.56], [2.514, 9.02, 5.424], [9.442, 9.755, 8.109], [0.576, 1.532, 9.293], [4.476, 9.098, 7.327], [3.229, 8.203, 10.916], [7.927, 3.803, 6.361], [5.979, 3.599, 16.347], [8.487, 1.21, 6.558], [8.678, 5.032, 10.988], [2.1, 1.808, 9.605], [0.017, 8.71, 8.733], [10.131, 4.988, 11.809], [3.513, 2.834, 5.767], [5.739, 2.72, 14.964], [6.702, 3.147, 12.306], [0.571, 7.324, 5.323], [4.574, 1.642, 6.14], [4.758, 7.742, 8.161], [3.161, 2.099, 10.839], [6.924, 3.239, 13.918], [5.866, 0.452, 9.822], [3.78, 0.731, 11.505], [0.358, 5.767, 5.762], [9.085, 4.885, 9.369], [0.874, 8.834, 10.109], [5.62, 6.753, 7.224], [9.351, 6.058, 8.287], [1.607, 6.193, 9.795], [7.838, 6.306, 11.256], [4.083, 9.208, 5.746], [3.955, 5.211, 10.113], [0.252, 6.028, 12.886], [9.804, 0.37, 6.98], [9.574, 7.451, 9.038], [4.896, 7.964, 5.022], [0.142, 5.61, 7.382], [4.504, 1.344, 7.745], [6.31, 1.54, 12.109], [0.952, 5.163, 14.071], [0.369, 1.413, 7.685], [4.37, 0.25, 5.323], [4.502, 5.319, 11.662], [9.456, 5.36, 5.026], [1.246, 7.133, 12.179], [3.315, 7.041, 8.328], [1.752, 7.555, 10.727], [5.375, 0.44, 11.375], [8.207, 6.273, 7.173], [3.06, 4.377, 6.081], [7.349, 2.369, 6.77], [2.036, 2.656, 17.816], [9.144, 5.689, 23.495], [5.648, 8.496, 23.55], [7.401, 10.75, 19.444], [0.398, 9.647, 23.119], [9.146, 0.439, 23.496], [7.395, 4.396, 23.124], [4.179, 6.689, 17.857], [0.396, 8.177, 21.729], [0.395, 5.652, 21.537], [2.145, 5.689, 23.49], [3.506, 3.902, 18.417], [5.645, 9.573, 19.634], [2.146, 1.813, 22.02], [7.111, 1.472, 17.858], [7.398, 9.646, 23.124], [5.643, 3.246, 23.551], [5.645, 1.81, 22.026], [0.396, 4.397, 23.118], [7.394, 2.925, 21.737], [9.297, 6.876, 16.467], [2.147, 7.063, 22.02], [7.366, 5.473, 19.502], [3.904, 0.402, 21.538], [2.178, 1.58, 19.809], [2.147, 8.499, 23.546], [3.902, 5.653, 21.539], [3.896, 4.396, 23.121], [2.186, 9.513, 19.621], [2.332, 6.731, 19.8], [0.417, 10.53, 19.419], [7.397, 8.176, 21.734], [6.924, 6.233, 14.984], [9.053, 9.556, 19.588], [7.395, 5.65, 21.54], [2.251, 7.854, 18.167], [5.619, 8.095, 18.293], [9.044, 7.983, 18.22], [3.899, 8.177, 21.732], [9.144, 1.81, 22.023], [3.901, 9.17, 17.737], [7.96, 4.023, 18.308], [7.841, 9.328, 14.71], [5.666, 6.853, 19.932], [7.395, 0.4, 21.541], [9.312, 2.54, 17.637], [5.646, 5.687, 23.498], [7.363, 9.218, 17.667], [7.093, 6.6, 17.841], [1.64, 6.584, 16.796], [0.394, 0.402, 21.536], [5.462, 2.778, 18.249], [9.149, 8.498, 23.547], [3.82, 10.677, 19.391], [3.9, 9.647, 23.121], [0.394, 2.926, 21.729], [8.366, 7.484, 14.832], [0.451, 3.84, 18.012], [5.585, 1.584, 19.902], [8.972, 6.772, 19.772], [5.648, 7.06, 22.024], [3.897, 2.927, 21.731], [9.145, 7.062, 22.022], [5.647, 0.437, 23.499], [2.148, 0.439, 23.489], [5.678, 4.315, 19.543], [2.144, 3.249, 23.544], [0.573, 1.193, 17.781], [3.963, 5.515, 19.453], [9.248, 4.028, 16.035], [9.146, 3.248, 23.548], [9.135, 1.592, 19.682], [9.898, 2.198, 13.451], [0.379, 8.783, 18.044], [9.65, 7.032, 13.47], [3.384, 5.296, 12.79], [7.59, 5.004, 16.402], [3.934, 1.462, 17.762], [4.147, 7.039, 14.866], [8.48, 9.085, 11.46], [4.297, 2.993, 14.34], [5.903, 1.152, 15.259], [7.463, 0.233, 16.075], [0.577, 4.998, 16.228], [2.6, 3.807, 13.804], [9.038, 1.309, 16.108], [3.113, 10.782, 15.057], [1.917, 3.321, 15.845]]}, "run_times": ["melt and quench of 2 cells with the learned potential PET-MAD, 64 runs (160 atoms): 2,066 to 4,854 s each on 4 vCPUs (AMD EPYC, Intel Xeon).", "r²SCAN relaxation, 127 runs (160 atoms): 124 to 1,353 s each on 16 vCPUs (AMD EPYC, Intel Xeon).", "HSE06 single point, 4 runs (160 atoms): 469 to 1,361 s each on 16 vCPUs (AMD EPYC, Intel Xeon)."]}